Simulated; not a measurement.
{"series": "Core levels after a step on several surfaces: SiH(NMe₂)₃ binds at X–H and loses H as H₂", "what_changes": "the surface", "about": "These values are gathered from the members' own records, and the series may have further members that aren't given here. A pair of members is compared in the methods that have both. The methods disagree on it if two put it in opposite orders, each by more than any stated margin, and it's otherwise too close to tell if one is within that margin. Signs are counted likewise. A percentage is null where the mean size is within the margin. Agreement between methods doesn't show that they're right.", "quantities": [{"quantity": "Si 2p3/2 binding energy from the clean face's vacuum level, in eV", "methods_and_checks": ["Plane-wave PAW DFT in VASP 6.6.1, as the difference of total energies with and without a core hole, corrected on a surface for the hole's periodic images. Each functional takes the same structure, which r²SCAN+rVV10 in our DFT code relaxed, mostly from a learned potential's proposal. Each element's binding energies are tied to one measured line, so the functionals' agreement on their size shows little, and it's their changes between members that test them. The runs have a frozen core, and on our test molecules r²SCAN's 2p shifts of Al, Si, P and S were on average 6 to 7% larger than all-electron PySCF's, by up to 0.6 eV, and some metals' were off by as large a share or more. A small shift whose initial- and final-state parts nearly cancel can be off by a larger one. A member with unlike atoms of an element gives the sort that its note names. Unless the quantity names an element, that atom can be of another element from one member to the next, as the one that binds comes first. Outside metals each face has its own zero, its vacuum level, so a change of binding energy between faces includes that of their potentials, and spectra wouldn't show it as it stands. Members can differ in their site and coverage, and their own records have the known errors."], "members": [{"member": "α-cristobalite SiO₂(101) with 4.9 single silanols per nm²", "note": "2p3/2 of Si in C6H18N3Si, bonded to 3 N, and to O of the surface; its sort is unchecked against measurements", "r²SCAN": 107.04, "HSE06": 107.09, "PBEsol": 106.89}, {"member": "β-Si₃N₄(0001) with 6.0 NH₂ and 6.0 NH per nm²", "note": "2p3/2 of Si in C6H18N3Si, bonded to 3 N, and to N of the surface; its sort is unchecked against measurements", "r²SCAN": 105.25, "HSE06": 105.27, "PBEsol": 105.11}], "agreement": {"margin": 0.1, "all methods": {"on_each_member's_sign": {"agree": 2, "disagree": 0}, "on_each_pair's_order": {"agree": 1, "disagree": 0}}, "HSE06 against r²SCAN": {"on_each_member's_sign": {"agree": 2, "disagree": 0}, "on_each_pair's_order": {"agree": 1, "disagree": 0}, "mean_difference": 0.035, "mean_absolute_difference_as_percent_of_the_mean_size": 0.0, "mean_absolute_difference_in_changes_between_members_as_percent_of_their_mean_size": 1.7}, "PBEsol against r²SCAN": {"on_each_member's_sign": {"agree": 2, "disagree": 0}, "on_each_pair's_order": {"agree": 1, "disagree": 0}, "mean_difference": -0.145, "mean_absolute_difference_as_percent_of_the_mean_size": 0.1, "mean_absolute_difference_in_changes_between_members_as_percent_of_their_mean_size": 0.6}}}, {"quantity": "N 1s binding energy from the clean face's vacuum level, in eV", "methods_and_checks": ["Plane-wave PAW DFT in VASP 6.6.1, as the difference of total energies with and without a core hole, corrected on a surface for the hole's periodic images. Each functional takes the same structure, which r²SCAN+rVV10 in our DFT code relaxed, mostly from a learned potential's proposal. Each element's binding energies are tied to one measured line, so the functionals' agreement on their size shows little, and it's their changes between members that test them. The runs have a frozen core, and on our test molecules r²SCAN's 2p shifts of Al, Si, P and S were on average 6 to 7% larger than all-electron PySCF's, by up to 0.6 eV, and some metals' were off by as large a share or more. A small shift whose initial- and final-state parts nearly cancel can be off by a larger one. A member with unlike atoms of an element gives the sort that its note names. Unless the quantity names an element, that atom can be of another element from one member to the next, as the one that binds comes first. Outside metals each face has its own zero, its vacuum level, so a change of binding energy between faces includes that of their potentials, and spectra wouldn't show it as it stands. Members can differ in their site and coverage, and their own records have the known errors."], "members": [{"member": "α-cristobalite SiO₂(101) with 4.9 single silanols per nm²", "note": "1s of N in C6H18N3Si, bonded to 2 C and Si; the mean of 2 at 403.98 and 1 at 404.34 in r²SCAN; its sort is unchecked against measurements", "r²SCAN": 404.1, "HSE06": 404.14, "PBEsol": 404.24}, {"member": "β-Si₃N₄(0001) with 6.0 NH₂ and 6.0 NH per nm²", "note": "1s of N in C6H18N3Si, bonded to 2 C and Si; its sort is unchecked against measurements", "r²SCAN": 402.55, "HSE06": 402.57, "PBEsol": 402.67}], "agreement": {"margin": 0.1, "all methods": {"on_each_member's_sign": {"agree": 2, "disagree": 0}, "on_each_pair's_order": {"agree": 1, "disagree": 0}}, "HSE06 against r²SCAN": {"on_each_member's_sign": {"agree": 2, "disagree": 0}, "on_each_pair's_order": {"agree": 1, "disagree": 0}, "mean_difference": 0.03, "mean_absolute_difference_as_percent_of_the_mean_size": 0.0, "mean_absolute_difference_in_changes_between_members_as_percent_of_their_mean_size": 1.3}, "PBEsol against r²SCAN": {"on_each_member's_sign": {"agree": 2, "disagree": 0}, "on_each_pair's_order": {"agree": 1, "disagree": 0}, "mean_difference": 0.13, "mean_absolute_difference_as_percent_of_the_mean_size": 0.0, "mean_absolute_difference_in_changes_between_members_as_percent_of_their_mean_size": 1.3}}}, {"quantity": "C 1s binding energy from the clean face's vacuum level, in eV", "methods_and_checks": ["Plane-wave PAW DFT in VASP 6.6.1, as the difference of total energies with and without a core hole, corrected on a surface for the hole's periodic images. Each functional takes the same structure, which r²SCAN+rVV10 in our DFT code relaxed, mostly from a learned potential's proposal. Each element's binding energies are tied to one measured line, so the functionals' agreement on their size shows little, and it's their changes between members that test them. The runs have a frozen core, and on our test molecules r²SCAN's 2p shifts of Al, Si, P and S were on average 6 to 7% larger than all-electron PySCF's, by up to 0.6 eV, and some metals' were off by as large a share or more. A small shift whose initial- and final-state parts nearly cancel can be off by a larger one. A member with unlike atoms of an element gives the sort that its note names. Unless the quantity names an element, that atom can be of another element from one member to the next, as the one that binds comes first. Outside metals each face has its own zero, its vacuum level, so a change of binding energy between faces includes that of their potentials, and spectra wouldn't show it as it stands. Members can differ in their site and coverage, and their own records have the known errors."], "members": [{"member": "α-cristobalite SiO₂(101) with 4.9 single silanols per nm²", "note": "1s of C in C6H18N3Si, bonded to 3 H and N; its sort is unchecked against measurements", "r²SCAN": 291.18, "HSE06": 291.2, "PBEsol": 291.12}, {"member": "β-Si₃N₄(0001) with 6.0 NH₂ and 6.0 NH per nm²", "note": "1s of C in C6H18N3Si, bonded to 3 H and N; its sort is unchecked against measurements", "r²SCAN": 290.04, "HSE06": 290.04, "PBEsol": 289.99}], "agreement": {"margin": 0.1, "all methods": {"on_each_member's_sign": {"agree": 2, "disagree": 0}, "on_each_pair's_order": {"agree": 1, "disagree": 0}}, "HSE06 against r²SCAN": {"on_each_member's_sign": {"agree": 2, "disagree": 0}, "on_each_pair's_order": {"agree": 1, "disagree": 0}, "mean_difference": 0.01, "mean_absolute_difference_as_percent_of_the_mean_size": 0.0, "mean_absolute_difference_in_changes_between_members_as_percent_of_their_mean_size": 1.8}, "PBEsol against r²SCAN": {"on_each_member's_sign": {"agree": 2, "disagree": 0}, "on_each_pair's_order": {"agree": 1, "disagree": 0}, "mean_difference": -0.055, "mean_absolute_difference_as_percent_of_the_mean_size": 0.0, "mean_absolute_difference_in_changes_between_members_as_percent_of_their_mean_size": 0.9}}}, {"quantity": "shift from the substrate's own line, of a surface atom that the species has changed, in eV", "methods_and_checks": ["Plane-wave PAW DFT in VASP 6.6.1, as the difference of total energies with and without a core hole, corrected on a surface for the hole's periodic images. Each functional takes the same structure, which r²SCAN+rVV10 in our DFT code relaxed, mostly from a learned potential's proposal. Each element's binding energies are tied to one measured line, so the functionals' agreement on their size shows little, and it's their changes between members that test them. The runs have a frozen core, and on our test molecules r²SCAN's 2p shifts of Al, Si, P and S were on average 6 to 7% larger than all-electron PySCF's, by up to 0.6 eV, and some metals' were off by as large a share or more. A small shift whose initial- and final-state parts nearly cancel can be off by a larger one. A member with unlike atoms of an element gives the sort that its note names. Unless the quantity names an element, that atom can be of another element from one member to the next, as the one that binds comes first. Outside metals each face has its own zero, its vacuum level, so a change of binding energy between faces includes that of their potentials, and spectra wouldn't show it as it stands. Members can differ in their site and coverage, and their own records have the known errors."], "members": [{"member": "α-cristobalite SiO₂(101) with 4.9 single silanols per nm²", "note": "1s of surface O bonded to Si, and to Si of the species; its sort is unchecked against measurements", "r²SCAN": -0.46, "HSE06": -0.48, "PBEsol": -0.43}, {"member": "β-Si₃N₄(0001) with 6.0 NH₂ and 6.0 NH per nm²", "note": "1s of surface N bonded to H and Si, and to Si of the species; its sort is unchecked against measurements", "r²SCAN": 0.82, "HSE06": 0.81, "PBEsol": 0.77}], "agreement": {"margin": 0.1, "all methods": {"on_each_member's_sign": {"agree": 2, "disagree": 0}, "on_each_pair's_order": {"agree": 1, "disagree": 0}}, "HSE06 against r²SCAN": {"on_each_member's_sign": {"agree": 2, "disagree": 0}, "on_each_pair's_order": {"agree": 1, "disagree": 0}, "mean_difference": -0.015, "mean_absolute_difference_as_percent_of_the_mean_size": 2.3, "mean_absolute_difference_in_changes_between_members_as_percent_of_their_mean_size": 0.8}, "PBEsol against r²SCAN": {"on_each_member's_sign": {"agree": 2, "disagree": 0}, "on_each_pair's_order": {"agree": 1, "disagree": 0}, "mean_difference": -0.01, "mean_absolute_difference_as_percent_of_the_mean_size": 6.2, "mean_absolute_difference_in_changes_between_members_as_percent_of_their_mean_size": 6.2}}}]}